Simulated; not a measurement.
{"formula": "Y5GaS9", "space_group": "P-1", "property": "surface energy and band edges", "of": {"face": "(0 1 0)", "termination": "Y, with Ga at 0.80 Å beneath it as cut"}, "method": {"name": "r²SCAN+rVV10 on a slab, with HSE06 for the band edges that are marked so", "program": "dft", "known_error": "In our tests on ten faces, ionisation energies were on average 0.4 eV off in HSE06 and 0.8 in r²SCAN, and up to 1.1 and 1.7 too low (MgO), and seven faces' affinities 0.3 and 0.4 eV off on average, and up to 0.9 and 1.2; the surface energy is untested."}, "notes": ["The cut breaks 7.4 Y–S (2.74 to 2.77 Å) and 2.5 Ga–S (2.31 Å) bonds per nm², for the two new faces together.", "The slab is bare and stoichiometric. A learned potential (PET-OMat) chose its cut and starting positions, from which r²SCAN+rVV10 relaxed it, with its middle held. A reconstruction may have been missed.", "The remaining notes are on the crystal's structure and ground state.", "The gap in r²SCAN+rVV10 is typically 20 to 30% too narrow, by our tests."], "values": {"surface_energy_J_per_m2": 0.85, "ionisation_energy_eV": 4.86, "electron_affinity_eV": 2.63, "ionisation_energy_hse06_eV": 5.2, "electron_affinity_hse06_eV": 2.38, "gap_at_face_eV": 2.23, "tensile_surface_stress_averaged_over_directions_N_per_m": -0.1, "outer_atoms_move_out_from_slab_middle_A": {"Y": -0.41}}, "structure": {"cell": {"a": 7.938, "b": 10.174, "c": 10.308, "alpha": 106.14, "beta": 100.08, "gamma": 101.85}, "sites": [["Y", "2i", 0.0372, 0.1953, 0.4577], ["Y", "2i", 0.1359, 0.8557, 0.2214], ["Y", "2i", 0.2486, 0.4883, 0.0144], ["Y", "2i", 0.3118, 0.8191, 0.8756], ["Y", "2i", 0.3624, 0.1571, 0.7641], ["Ga", "2i", 0.379, 0.5963, 0.474], ["S", "2i", 0.0509, 0.6675, 0.9567], ["S", "2i", 0.0888, 0.9793, 0.813], ["S", "2i", 0.1406, 0.3228, 0.7382], ["S", "2i", 0.1927, 0.659, 0.606], ["S", "2i", 0.2279, 0.0036, 0.4929], ["S", "2i", 0.3323, 0.3528, 0.3995], ["S", "2i", 0.3484, 0.6772, 0.2839], ["S", "2i", 0.4171, 0.9919, 0.1534], ["S", "2i", 0.4812, 0.334, 0.0371]], "relaxed_in": "r²SCAN+rVV10", "starting_structure": "a guess, made by putting other elements into another crystal's structure, and relaxing or resizing it with learned potentials", "slab": {"atoms": 90, "thickness_A": 28.2, "surface_cell": {"a": 7.94, "b": 10.31, "gamma": 79.9}}}, "ground_state": {"method": "r²SCAN+rVV10", "program": "dft", "energy_above_hull_meV_per_atom": 30, "magnetic_order": "none"}, "notes_on_the_results": {"notes": ["Another cut of this face gives 0.96 J/m²."]}, "run_times": {"this_property": ["The learned potential PET-OMat, first guess at the structure, which DFT may not use (30 atoms): 9 s on 4 vCPUs (Intel Xeon).", "The learned potential PET-OMat, screening and relaxations of candidate slabs, 4 runs: from 2.0 min (at most 128 atoms, 1 face) to 11 min (at most 200 atoms, 4 faces) on 16 vCPUs, summing to 25 min.", "r²SCAN+rVV10 relaxation in a fixed cell, 8 runs (cell with vacuum): from 23 s (60 atoms, 6 k-points, 5 steps) to 1.8 min (90 atoms, 6 k-points, 5 steps) on 16 vCPUs, summing to 7.1 min.", "r²SCAN+rVV10 single point, 19 runs: from 5 s (30 atoms, 18 k-points) to 3.4 min (60 atoms, 168 k-points) on 16 vCPUs, summing to 16 min.", "r²SCAN+rVV10 single point (180 atoms, 24 k-points, cell with vacuum): 15 min on 32 vCPUs (Intel Xeon).", "r²SCAN+rVV10 single point with band energies, 6 runs: from 4 s (30 atoms, 12 k-points, bands at 1 k-point) to 3.2 min (90 atoms, 6 k-points, bands at 17 k-points, cell with vacuum) on 16 vCPUs, summing to 9.6 min.", "HSE06 single point (30 atoms, 12 k-points): 38 s on 32 vCPUs (Intel Xeon).", "HSE06 single point, 4 runs (60 atoms, cell with vacuum): from 1.9 min (2 k-points) to 3.9 min (4 k-points) on 16 vCPUs (Intel Xeon), summing to 12 min.", "Together these used 27 vCPU-hours.", "These runs were for 5 cuts of its faces together."]}}